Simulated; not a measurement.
{"formula": "Ce2Ti2O5S2", "space_group": "I4/mmm", "property": "infrared spectrum", "method": {"name": "PBEsol+U (U = 4 eV on Ce), from the harmonic vibrations at Γ and the Born charges", "program": "dft", "known_error": "In our tests of r²SCAN on 200 measured infrared and Raman lines of 41 crystals, half of the frequencies were within 1.6% and nine in ten within 7%, soft ones worst, but no intensity was compared with a measurement; none of those tests was on a magnet or was in PBEsol+U."}, "notes": ["By symmetry, the optical modes are 4A1g + B1g + 5Eg, seen in Raman spectra alone; 4A2u + 5Eu, seen in infrared spectra alone; and B2u, seen in neither.", "The lines are at their harmonic, transverse frequencies, and a negative one is imaginary. Stability away from Γ wasn't calculated. Intensities are areas, averaged over directions and for a mole of the formula as it's written. A relative one has the largest as 100, and is null where symmetry forbids the line. Brackets give the direction of the field that is absorbed. Only the main shares of the kinetic energy are given. A line with no motion named may still stretch bonds.", "HSE06, or a U, can also open a gap in a crystal that is really a metal, and an insulator's response then doesn't apply to it.", "The remaining notes are on the crystal's structure and ground state.", "r²SCAN leaves the 4f electron of trivalent Ce at the Fermi level, which can make an insulator a metal. A partly filled 4f shell has several states in r²SCAN, and a calculation can end in one that is up to 0.1 eV per atom above the lowest.", "Without a U, r²SCAN can turn an insulating oxide or halide with moments into a metal.", "r²SCAN can give a metal moments that are too large, or that the real one lacks, and can choose the wrong order."], "caution": "Some of these results are doubtful; see the notes after them.", "structure": {"cell": {"a": 3.861, "c": 23.313}, "sites": [["Ce", "4e", 0, 0, 0.3355], ["Ti", "4e", 0, 0, 0.077], ["O", "2a", 0, 0, 0], ["O", "8g", 0, 0.5, 0.0966], ["S", "4e", 0, 0, 0.2034]], "relaxed_in": "r²SCAN", "starting_structure": "a calculated one, made by putting other elements into a structure from the Materials Project or the Crystallography Open Database and relaxing it with the learned potential PET-OMat"}, "values": {"infrared_active_lines": 9, "strongest_line_cm-1": null, "as_calculated_for_the_unstable_structure": {"strongest_line_cm-1": null, "its_intensity_km_per_mol": null, "total_intensity_km_per_mol": 22171, "highest_polar_longitudinal_frequency_cm-1": 1004, "lines": [{"frequency_cm-1": -78, "symmetry": "Eu (⊥ c)", "relative_intensity": 100, "raman_active": false, "kinetic_energy": "Ti 72%, O 19%", "motion": "stretches Ti–O"}, {"frequency_cm-1": -66, "symmetry": "Eg", "relative_intensity": null, "raman_active": true, "kinetic_energy": "Ti 80%, O 16%", "motion": "stretches Ti–O"}, {"frequency_cm-1": 60, "symmetry": "Eg", "relative_intensity": null, "raman_active": true, "kinetic_energy": "Ce 67%"}, {"frequency_cm-1": 122, "symmetry": "A1g", "relative_intensity": null, "raman_active": true, "kinetic_energy": "Ce 89%"}, {"frequency_cm-1": 164, "symmetry": "A2u (∥ c)", "relative_intensity": 8, "raman_active": false, "kinetic_energy": "Ti 56%, S 30%"}, {"frequency_cm-1": 184, "symmetry": "Eu (⊥ c)", "relative_intensity": 49, "raman_active": false, "kinetic_energy": "O 78%, Ce 21%"}, {"frequency_cm-1": 203, "symmetry": "Eg", "relative_intensity": null, "raman_active": true, "kinetic_energy": "O 68%, Ce 23%"}, {"frequency_cm-1": 215, "symmetry": "A2u (∥ c)", "relative_intensity": 16, "raman_active": false, "kinetic_energy": "S 45%, Ce 38%"}, {"frequency_cm-1": 229, "symmetry": "Eu (⊥ c)", "relative_intensity": 5, "raman_active": false, "kinetic_energy": "O 86%"}, {"frequency_cm-1": 242, "symmetry": "Eu (⊥ c)", "relative_intensity": 8, "raman_active": false, "kinetic_energy": "S 83%, Ce 15%"}, {"frequency_cm-1": 257, "symmetry": "Eg", "relative_intensity": null, "raman_active": true, "kinetic_energy": "S 89%"}, {"frequency_cm-1": 262, "symmetry": "A1g", "relative_intensity": null, "raman_active": true, "kinetic_energy": "S 95%"}, {"frequency_cm-1": 274, "symmetry": "B2u", "relative_intensity": null, "raman_active": false, "kinetic_energy": "O 100%"}, {"frequency_cm-1": 290, "symmetry": "B1g", "relative_intensity": null, "raman_active": true, "kinetic_energy": "O 100%"}, {"frequency_cm-1": 346, "symmetry": "A1g", "relative_intensity": null, "raman_active": true, "kinetic_energy": "O 52%, Ti 41%"}, {"frequency_cm-1": 411, "symmetry": "A2u (∥ c)", "relative_intensity": 17, "raman_active": false, "kinetic_energy": "O 76%"}, {"frequency_cm-1": 452, "symmetry": "Eg", "relative_intensity": null, "raman_active": true, "kinetic_energy": "O 100%", "motion": "stretches Ti–O"}, {"frequency_cm-1": 453, "symmetry": "Eu (⊥ c)", "relative_intensity": 17, "raman_active": false, "kinetic_energy": "O 99%", "motion": "stretches Ti–O"}, {"frequency_cm-1": 550, "symmetry": "A1g", "relative_intensity": null, "raman_active": true, "kinetic_energy": "Ti 58%, O 41%"}, {"frequency_cm-1": 859, "symmetry": "A2u (∥ c)", "relative_intensity": 74, "raman_active": false, "kinetic_energy": "O 89%", "motion": "stretches Ti–O"}]}}, "ground_state": {"method": "r²SCAN", "program": "dft", "energy_above_hull_meV_per_atom": 0, "magnetic_order": "ferromagnetic"}, "notes_on_the_results": {"notes": ["In r²SCAN the gap is under 0.3 eV, so the crystal was relaxed again in PBEsol+U, with a U of 4 eV on Ce. These results are for that crystal, and the structure that is given is the one from which it began. The new cell is 1.3% smaller, and its gap on the k-mesh is 0.57 eV.", "The mode at 78i cm⁻¹ would give the strongest line if its frequency were real. No line or strength counts as a value, since the structure is unstable.", "The Born charges, as means over directions and each element's atoms, are 3.77 for Ce, 7.03 for Ti, −3.30 for O and −2.55 for S.", "An imaginary frequency means that in PBEsol+U the crystal would distort along that vibration. Moving the atoms along the vibration at 78i cm⁻¹ would lower the space group to Imm2 or Fmm2, or further, depending on how its components are combined.", "The crystal has no gap in r²SCAN, and a separate run found one of 0.81 eV in HSE06."]}, "run_times": {"this_property": ["r²SCAN+U single point, 4 runs (11 atoms, spin-polarised): from 31 s to 36 s (both of those: 49 k-points) on 4 vCPUs (AMD EPYC), summing to 2.2 min.", "r²SCAN+U search for the lowest filling of the orbitals, 2 runs (11 atoms, 15 k-points, spin-polarised, light settings): 24 to 30 s each on 4 vCPUs (AMD EPYC).", "r²SCAN+U relaxation, 2 runs (11 atoms, spin-polarised): 2.4 min (585 k-points, 4 steps) and 2.5 min (256 k-points, 8 steps) on 16 vCPUs (AMD EPYC).", "PBEsol+U single point, 6 runs (11 atoms, spin-polarised): from 7 s (49 k-points, light settings) to 39 s (392 k-points) on 4 vCPUs (AMD EPYC), summing to 1.8 min.", "PBEsol+U search for the lowest filling of the orbitals, 2 runs (11 atoms, spin-polarised, light settings): 4 s (25 k-points) and 7 s (15 k-points) on 4 vCPUs (AMD EPYC).", "PBEsol+U relaxation (11 atoms, 120 k-points, spin-polarised, 9 steps): 38 s on 16 vCPUs (AMD EPYC).", "PBEsol+U single point with band energies (11 atoms, 256 k-points, bands at 92 k-points, spin-polarised): 12 s on 16 vCPUs (AMD EPYC).", "PBEsol+U single point with band energies (11 atoms, 256 k-points, bands at 15 k-points, spin-polarised): 24 s on 4 vCPUs (AMD EPYC).", "PBEsol+U DFPT Γ-point phonons, permittivity and Born charges with their ground state (11 atoms, 128 k-points, 512-point k-mesh for the field's response in a reduced basis, spin-polarised): 17 min on 16 vCPUs (AMD EPYC).", "Together these used 6.5 vCPU-hours."]}}